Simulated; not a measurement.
{"property": "core-level binding energies and their shifts (XPS)", "surface": "bare Ru(0001)", "species": "EtI (iodoethane), after a reaction on the surface. It is split into C2H5 (bonded to the surface's Ru) and I (bonded to the surface's Ru). Within the adsorbate 1 I–C bond opened.", "structure_from": "r²SCAN+rVV10 in our DFT code relaxed it, after a search with a learned potential. That search was for the whole adsorbate and met this product on the way, so other products may lie lower, and the barrier to it wasn't calculated. In that functional it lies at -3.33 eV from the clean slab and the free adsorbate.", "series": ["Core levels of the products of the adsorption of ethyl compounds, EtX, on bare Ru(0001), changing the head group X", "Core levels of the products of the adsorption of EtI on the close-packed faces of bare metals, changing the metal", "Core levels of the products of the adsorption of EtI on the metals, nitrides and oxides that meet in selective deposition, changing the surface", "Core levels of the products of the adsorption of EtI on Ru(0001), changing how the surface is ended"], "slab": "The slab was cut from the bulk crystal, with 4 atomic layers. The lowest 2 are held at the bulk's places. Here its cell has 64 Ru, 2 C, I and 5 H in all, on 1.01 nm², which makes 0.99 of the added species per nm².", "definition": "A binding energy is the energy that takes one electron out of that atom's core shell, with the other electrons relaxed and the nuclei held, as in the main line of an X-ray photoelectron spectrum (XPS). It counts from the Fermi level. For a shift from a gas, the clean face's work function is added. A shift is this line less the other, so that a positive one is a higher binding energy. Its initial-state part is the change in the depth of the shell's Kohn–Sham level without a hole, and its final-state part is the rest, which is negative where the hole is better screened. Satellites, multiplets and vibrations are left out.", "method": "Plane-wave PAW DFT in VASP 6.6.1, in r²SCAN, RPBE and PBEsol, all on that one structure, with a cutoff of 450 eV, real-space projectors, Gaussian smearing of 0.15 eV, a shifted 3×3 mesh, and the Coulomb kernel cut off across the vacuum. The PAW files are Ru, C, I and H. Each energy is the difference of two self-consistent total energies, with and without the hole (ΔSCF). The hole is spherical and has no spin, and the rest of the core is frozen. The runs have no spin. The electron goes to the Fermi level. Our own classical correction, for a charge and its mirror image with the calculated dipole, takes out the repulsion of the hole's periodic images. Charges are Bader's, from critic2, and count the hole's own. They're only a rough guide to a shift, since a hole makes its atom's basin swell, and the border between two atoms of one element moves easily. So a species' gain of Bader electrons overstates what the hole draws from the slab, most of all where its atom is bonded to the surface. A bond here is a distance within about 0.4 Å of the sum of two covalent radii.", "scale": "The calculation gives only differences, so each functional is made to match one measured line of each element, which no shift depends on: I 3d5/2 at 627.56 eV in HI gas (as given by Beach, 1985); C 1s at 290.84 eV in CH4 gas (as given by Wang and Chong, 2025); Ru 3d5/2 at 280 eV from the Fermi level in ruthenium (as given by the X-Ray Data Booklet).", "known_errors": "Our lab check was on faces of metals, clean and with atoms or small molecules. r²SCAN missed 19 measured shifts of the substrate's own top atoms by 0.07 eV on average, or 20% of their mean size (RPBE by 0.06 eV and PBEsol by 0.06 eV), and by 0.1 at most, and had the right sign in 15 of the 15 of 0.2 eV or more. It missed 34 binding energies by 0.20 eV on average, or 0.05% (RPBE by 0.26 eV and PBEsol by 0.27 eV), and by 0.7 at most. In a change of those from one species or surface to another it missed by 0.29 eV, or 23% of the changes' mean size. That met our own marks. It had no case like this one, with such a species on this sort of substrate, so these values' errors may be larger. On the molecules by which we chose the PAW files, r²SCAN's shifts differed on average from those of all-electron PySCF, whose whole core relaxes, by 0.05 eV for I (1%; 3 molecules; 0.32 eV in the final-state part alone), 0.05 eV for C (1%; 10 molecules; 0.03 eV in the final-state part alone) and 0.34 eV for Ru (5%; 3 molecules; 0.07 eV in the final-state part alone). In tests on Al, Cu or Ru, a line moved by 0.02 eV on average and 0.07 at most with the holes twice as far apart, at the same coverage (6 holes, in PBEsol); by 0.01 eV on average and 0.02 at most with a finer k-mesh (6 holes, in PBEsol); by 0.04 eV on average and 0.14 at most with a cutoff of 600 eV and exact projectors (6 holes, in r²SCAN). At the top of a tall species the holes' distance moved one by 0.11 eV. No thicker slab of a metal was tested. No shift of a surface species from a free molecule was checked against measurements, and such a one also has the error of the face's vacuum level. The lines are for this coverage, and include the field of the species in the other cells. In three PBEsol tests outside metals, a quarter of the coverage moved a line by 0.14 to 0.37 eV, or 14 to 27% of the species' change to the vacuum level. A line also depends on its structure: bonds 0.02 Å shorter moved one molecule's Hf 4f by 0.22 eV.", "substrate": {"about": "Its own lines are of a hole in a supercell of 96 atoms of the bulk crystal, at the slab's calculated lattice. The scales' crystals have lattices of their own, so even a pure metal's line can differ a little from the one that sets its scale.", "binding_energy_eV": {"Ru 3d5/2": {"r²SCAN": 279.99, "RPBE": 280.0, "PBEsol": 279.99}}, "clean_face's_work_function_eV": {"r²SCAN": 5.05, "RPBE": 4.87, "PBEsol": 5.17}, "work_function_with_the_species_in_r²SCAN_eV": 4.27}, "lines": [{"line": "I 3d5/2", "atom": "I1", "which_is": "I, bonded to 3 Ru of the surface", "atoms_like_it_with_itself": 1, "bond_lengths_ang": {"surface Ru": [2.71, 2.71, 2.74]}, "height_over_the_clean_face's_outermost_heavy_atom_ang": 2.2, "binding_energy_eV": {"r²SCAN": 619.97, "RPBE": 620.03, "PBEsol": 620.03}, "shifts": [{"from": "free EtI's I bonded to C", "eV": {"r²SCAN": -1.31, "RPBE": -1.45, "PBEsol": -1.19}, "initial-state_part_in_r²SCAN_eV": 1.94, "final-state_part_in_r²SCAN_eV": -3.25}], "in_r²SCAN": {"bader_charge_without_and_with_the_hole_e": [-0.2, 0.05], "species'_gain_of_bader_electrons_with_the_hole": 0.77, "correction_for_the_hole's_images_already_included_eV": -0.01}}, {"line": "C 1s", "atom": "C2", "which_is": "C in C2H5, bonded to 2 H and C, and to 2 Ru of the surface", "atoms_like_it_with_itself": 1, "bond_lengths_ang": {"H": [1.1, 1.16], "C": [1.52], "surface Ru": [2.17, 2.36]}, "height_over_the_clean_face's_outermost_heavy_atom_ang": 1.9, "binding_energy_eV": {"r²SCAN": 283.95, "RPBE": 284.02, "PBEsol": 284.1}, "shifts": [{"from": "free EtI's C bonded to 2 H, C and I", "eV": {"r²SCAN": -2.64, "RPBE": -2.62, "PBEsol": -2.38}, "initial-state_part_in_r²SCAN_eV": 0.36, "final-state_part_in_r²SCAN_eV": -3.0}], "in_r²SCAN": {"bader_charge_without_and_with_the_hole_e": [-0.24, -1.06], "species'_gain_of_bader_electrons_with_the_hole": 0.74, "correction_for_the_hole's_images_already_included_eV": -0.01}}, {"line": "C 1s", "atom": "C3", "which_is": "C in C2H5, bonded to 3 H and C", "atoms_like_it_with_itself": 1, "bond_lengths_ang": {"H": [1.09, 1.1, 1.13], "C": [1.52]}, "height_over_the_clean_face's_outermost_heavy_atom_ang": 2.6, "binding_energy_eV": {"r²SCAN": 284.37, "RPBE": 284.38, "PBEsol": 284.34}, "shifts": [{"from": "free EtI's C bonded to 3 H and C", "eV": {"r²SCAN": -1.68, "RPBE": -1.79, "PBEsol": -1.58}, "initial-state_part_in_r²SCAN_eV": 1.19, "final-state_part_in_r²SCAN_eV": -2.87}], "in_r²SCAN": {"bader_charge_without_and_with_the_hole_e": [-0.04, -1.1], "species'_gain_of_bader_electrons_with_the_hole": 0.58, "correction_for_the_hole's_images_already_included_eV": -0.03}}, {"line": "Ru 3d5/2", "atom": "Ru4", "which_is": "surface Ru bonded to H and 9 Ru, and to C of the species", "atoms_like_it_with_itself": 1, "bond_lengths_ang": {"H": [1.91], "Ru": "2.59 to 2.73", "species C": [2.36]}, "height_over_the_clean_face's_outermost_heavy_atom_ang": 0.0, "binding_energy_eV": {"r²SCAN": 279.78, "RPBE": 279.79, "PBEsol": 279.8}, "shifts": [{"from": "the substrate's own line", "eV": {"r²SCAN": -0.22, "RPBE": -0.21, "PBEsol": -0.19}, "initial-state_part_in_r²SCAN_eV": -0.19, "final-state_part_in_r²SCAN_eV": -0.03}], "in_r²SCAN": {"bader_charge_without_and_with_the_hole_e": [0.05, -0.23], "correction_for_the_hole's_images_already_included_eV": 0.0}}, {"line": "Ru 3d5/2", "atom": "Ru5", "which_is": "surface Ru bonded to H and 9 Ru", "atoms_like_it_with_itself": 1, "bond_lengths_ang": {"H": [2.03], "Ru": "2.57 to 2.72"}, "height_over_the_clean_face's_outermost_heavy_atom_ang": 0.0, "binding_energy_eV": {"r²SCAN": 279.65, "RPBE": 279.67, "PBEsol": 279.69}, "shifts": [{"from": "the substrate's own line", "eV": {"r²SCAN": -0.34, "RPBE": -0.33, "PBEsol": -0.3}, "initial-state_part_in_r²SCAN_eV": -0.29, "final-state_part_in_r²SCAN_eV": -0.05}], "in_r²SCAN": {"bader_charge_without_and_with_the_hole_e": [0.03, -0.24], "correction_for_the_hole's_images_already_included_eV": 0.0}}, {"line": "Ru 3d5/2", "atom": "Ru6", "which_is": "surface Ru bonded to 9 Ru, and to C of the species", "atoms_like_it_with_itself": 1, "bond_lengths_ang": {"Ru": "2.59 to 2.77", "species C": [2.17]}, "height_over_the_clean_face's_outermost_heavy_atom_ang": 0.1, "binding_energy_eV": {"r²SCAN": 279.67, "RPBE": 279.69, "PBEsol": 279.7}, "shifts": [{"from": "the substrate's own line", "eV": {"r²SCAN": -0.32, "RPBE": -0.31, "PBEsol": -0.29}, "initial-state_part_in_r²SCAN_eV": -0.27, "final-state_part_in_r²SCAN_eV": -0.05}], "in_r²SCAN": {"bader_charge_without_and_with_the_hole_e": [0.1, -0.21], "correction_for_the_hole's_images_already_included_eV": 0.0}}, {"line": "Ru 3d5/2", "atom": "Ru7", "which_is": "surface Ru bonded to 9 Ru, and to I of the species", "atoms_like_it_with_itself": 3, "bond_lengths_ang": {"Ru": "2.58 to 2.74", "species I": [2.71]}, "height_over_the_clean_face's_outermost_heavy_atom_ang": 0.0, "binding_energy_eV": {"r²SCAN": 279.7, "RPBE": 279.72, "PBEsol": 279.74}, "shifts": [{"from": "the substrate's own line", "eV": {"r²SCAN": -0.29, "RPBE": -0.28, "PBEsol": -0.26}, "initial-state_part_in_r²SCAN_eV": -0.26, "final-state_part_in_r²SCAN_eV": -0.03}], "in_r²SCAN": {"bader_charge_without_and_with_the_hole_e": [-0.01, -0.29], "correction_for_the_hole's_images_already_included_eV": 0.0}}], "agreement_of_the_functionals": {"shifts_whose_sign_they_agree_on": 7, "shifts_whose_sign_they_disagree_on": 0, "their_mean_span": "0.12 eV, or 13% of the shifts' mean size"}, "clean_face's_top_atoms'_binding_energies_in_r²SCAN_eV": ["Ru bonded to 9 Ru, 0.0 Å deep: 279.65", "Ru bonded to 12 Ru, 2.0 Å deep: 280.16"], "structure": {"about": "In Å, with z along the outward normal. The atoms with lines are numbered, and the rest of the species and the slab's nearest atoms follow.", "cell_ang": [[10.788, 0.0, 0.0], [-5.394, 9.343, 0.0], [0.0, 0.0, 20.0]], "atoms": ["I1 0.00 0.00 0.00", "C2 -3.20 -2.77 -0.34", "C3 -2.02 -3.38 0.40", "Ru4 -4.06 -3.93 -2.20", "Ru5 -1.35 -3.96 -2.21", "Ru6 -2.75 -1.67 -2.16", "Ru7 1.35 0.75 -2.22", "H -1.36 -4.08 -0.19", "H -2.35 -4.03 1.22", "H -1.35 -2.62 0.79", "H -4.04 -3.56 -0.32", "H -3.69 -2.00 0.26", "Ru -1.36 -5.50 -4.27", "Ru -0.01 -3.17 -4.27", "Ru -0.01 1.52 -4.27", "Ru 2.70 1.52 -4.28", "Ru -2.71 -3.14 -4.29", "Ru 1.35 -0.83 -4.28", "Ru -5.41 -3.16 -4.28", "Ru -4.06 -5.50 -4.27", "Ru -4.04 -0.83 -4.28", "Ru 2.69 3.05 -2.24", "Ru -1.37 -0.82 -4.28", "Ru -5.41 -6.25 -2.23", "Ru 4.05 0.74 -2.23", "Ru 0.00 -6.30 -2.23", "Ru -5.44 -1.58 -2.25", "Ru -1.38 0.74 -2.21", "Ru 0.00 -1.60 -2.23", "Ru 1.36 -3.95 -2.23", "Ru -6.78 -3.94 -2.23", "Ru 2.71 -1.62 -2.23", "Ru -4.07 0.74 -2.23"]}, "run_times": ["the ground state of a slab in VASP, in PBEsol and then RPBE and then r²SCAN (72 atoms): 1,303 s on 16 vCPUs (AMD EPYC).", "a core hole of a slab in VASP, in PBEsol and then RPBE and then r²SCAN, 7 runs (72 atoms): 1,146 to 2,728 s each on 16 vCPUs (AMD EPYC, Intel Xeon)."]}